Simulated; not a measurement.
{"formula": "Fr3NpF7", "space_group": "Cm", "property": "orbital make-up of the electronic states", "method": {"name": "r²SCAN+U (U = 1 eV on Np), with Löwdin's projections of the states", "program": "dft", "known_error": "We haven't tested it with a U on an f shell, and without a U another choice of orbitals often changes a share by 10 to 60% of itself, and typically moves a centre by 0.1 eV, or by 0.3 for an early metal's d and 0.7 for a metal's p."}, "notes": ["The DFT code projects the states on free atoms' orbitals, made orthogonal by Löwdin's method, and our own script averages over energy, so counts and shares are approximate.", "A shell's centre is the mean energy of the middle 80% of its filled states, over all its element's atoms, and its marks are the means around their 10% and 90% points. Its count includes its share of the bonds, so a formally empty shell has one too.", "What a shell has below the lowest energy that is counted, as in the 2s bands of N, O and F, is left out, so its count can be short.", "Energies are from the valence-band top, and states are counted down to −12 eV. A shell may have gaps between its marks, so its centre is a mean and needn't be a level. Weight in a distant band can pull a mark far out, and the centre too.", "The U lowers the filled states of the shell that it acts on and raises the empty ones, so these figures depend on its size.", "In reality the 5f states of Np are much changed by spin–orbit coupling and by correlation, which are left out, so their figures are only a rough guide.", "The shares of the highest filled and the lowest empty state are means over any states that are degenerate with them. Those within 0.3 eV can differ, since a flatter band nearby can outweigh that state.", "The rest of the states lies in shells that aren't named, such as most elements' outer s, or in no orbital, as between the atoms. Most metals' empty p shells aren't projected on, so their neighbours' counts and shares take in part of that weight.", "The d shell of Np is wide enough to take in part of the neighbours' states, so its weight in the filled states can be too high.", "The remaining notes are on the crystal's structure and ground state.", "Nearly all the compounds of Fr from which the hull is built are copies of like elements' compounds, so a missing competing phase is likelier than usual.", "The ground state's moments on neptunium are the spins alone, without the orbital moments that spin–orbit coupling brings. The real moments on neptunium, and their order, may be quite different, or they may vanish.", "With spin–orbit coupling a gap in r²SCAN+U is usually too narrow, so it needn't be nearer the real one than the gap without.", "r²SCAN+U can choose the wrong magnetic order, or give one to a crystal that really has none."], "caution": "The crystal's structure or ground state is in some doubt; see the notes after the results.", "values": {"filled_shells": {"Np 6d": {"electrons_per_atom": 1.2, "centre_eV": -4.04, "lower_mark_eV": -5.4, "upper_mark_eV": -3.5}, "Np 5f": {"electrons_per_atom": 3.6, "centre_eV": -0.7, "lower_mark_eV": -3.4, "upper_mark_eV": 0.0}, "F 2p": {"electrons_per_atom": 5.6, "centre_eV": -3.17, "lower_mark_eV": -4.5, "upper_mark_eV": -2.3}}, "shares_within_0.3_eV_of_the_valence_band_top_percent": {"Np 5f": 86, "F 2p": 13, "the rest": 1}, "shares_within_0.3_eV_of_the_conduction_band_bottom_percent": {"Np 5f": 92, "F 2p": 6, "the rest": 2}, "shares_of_the_highest_filled_state_percent": {"Np 5f": 84, "F 2p": 14, "the rest": 1}, "shares_of_the_lowest_empty_state_percent": {"Np 5f": 91, "F 2p": 7, "the rest": 2}, "other_spins_edge_below_the_valence_band_top_eV": 2.08, "other_spins_edge_above_the_conduction_band_bottom_eV": 0.57, "top_and_bottom_have_opposite_spins": false}, "structure": {"cell": {"a": 9.615, "b": 9.138, "c": 7.788, "beta": 124.09}, "sites": [["Fr", "2a", 0, 0, 0], ["Fr", "4b", 0.0011, 0.2599, 0.4967], ["Np", "2a", 0.5426, 0, 0.0274], ["F", "2a", 0.3786, 0, 0.1443], ["F", "2a", 0.6317, 0, 0.8169], ["F", "2a", 0.8327, 0, 0.2301], ["F", "4b", 0.1286, 0.297, 0.2227], ["F", "4b", 0.3757, 0.1668, 0.7969]], "relaxed_in": "r²SCAN+U (U = 1 eV on Np)", "starting_structure": "a guess, made by putting other elements into another crystal's structure, with its cell estimated from like compounds, by learned potentials and a fit to DFT's volumes"}, "ground_state": {"method": "r²SCAN+U", "program": "dft", "energy_above_hull_meV_per_atom": 0, "magnetic_order": "ferromagnetic", "kind_of_order_is_decided_in_this_method": false}, "notes_on_the_results": {"notes": ["The remaining notes are on the crystal's structure and ground state.", "The magnetic order is undecided, since the lowest states are too close to rank with confidence.", "The electrons with a U may settle in several states, and this is the lowest that a search found in this cell."]}, "run_times": {"this_property": ["r²SCAN+U single point with density of states (11 atoms, 4×4×4 k-mesh, 9×9×9 k-mesh for the density of states, spin-polarised): 3.8 min on 16 vCPUs (Intel Xeon)."]}}